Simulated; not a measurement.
{"formula": "Ba3MoO6", "space_group": "P2_1/c", "property": "point defect", "of": {"defect": "O vacancy", "site_is_one_of": [["O", "4e", 0.2007, 0.0384, 0.2911], ["O", "4e", 0.2896, 0.6749, 0.0413], ["O", "4e", 0.3901, 0.251, 0.0583]]}, "method": {"name": "r²SCAN supercell at one k-point, searched from several starting structures in PBEsol, corrected for its size, and set against HSE06's band edges", "program": "VASP 6.6.1, with our DFT code for the band edges and the permittivity, and pydefect 0.10.1 for the correction", "known_error": "Seven anion vacancies' levels were 0.6 eV from measured ones on average; formation energies were 0.5 eV off for Schottky and Frenkel pairs, nearly all in halides, and a like calculation of neutral oxygen vacancies was 0.8 eV off."}, "notes": ["Charges from +2 to 0 were calculated, in a supercell of 80 atoms whose images lie 12.3 Å apart. There, at one mean-value k-point, away from Γ, VASP relaxed four defect structures with PBEsol, and then, with r²SCAN, the best at each charge that the defect held. A relaxation stops, often at its first step in the second functional, once it is predicted to gain under 4 meV more in the first or 8 meV in the second, and that gain is counted. One that runs out of steps may have up to 50 meV left. The size correction (after Kumagai and Oba) uses a static permittivity of 30 to 39 by axis.", "The remaining notes are on the crystal's structure and ground state.", "The gap in r²SCAN is typically 20 to 30% too narrow, by our tests."], "caution": "Some of these results are doubtful; see the notes after them.", "values": {"stable_charges": null, "transition_levels": null, "formation_energy_with_fermi_level_at_valence_band_top_eV": null, "formation_energy_with_fermi_level_in_mid_gap_eV": null}, "structure": {"cell": {"a": 6.138, "b": 6.291, "c": 10.621, "beta": 124.56}, "sites": [["Ba", "2a", 0, 0, 0], ["Ba", "4e", 0.259, 0.0399, 0.7477], ["Mo", "2d", 0.5, 0, 0.5], ["O", "4e", 0.2007, 0.0384, 0.2911], ["O", "4e", 0.2896, 0.6749, 0.0413], ["O", "4e", 0.3901, 0.251, 0.0583]], "relaxed_in": "r²SCAN", "starting_structure": "a calculated one from the Alexandria database"}, "ground_state": {"method": "r²SCAN", "program": "our DFT code", "energy_above_hull_meV_per_atom": 23, "magnetic_order": "none"}, "notes_on_the_results": {"notes": ["The band edges are HSE06's, by our DFT code, 3.5 eV apart. Aligned by the mean electrostatic potential, HSE06's valence-band top lies 0.72 eV below r²SCAN's, and its conduction-band bottom 0.26 eV above r²SCAN's, whose gap is 2.54 eV with the supercell's settings. Unless it is said below, a deep level stays put while those edges move, so its depth changes by that edge's shift.", "The defect's levels aren't settled, since at a charge of +2 and 0 the whole cell rearranged. Started from the same rearrangement, the perfect supercell falls by 1.04 eV in PBEsol, so at the search's rough settings the crystal itself isn't stable.", "These further numbers aren't settled. A state at a charge of +2 isn't counted, since the whole cell rearranged. r²SCAN has only that state, and so no level. The formation energy in mid-gap is then −4.35 eV, under the conditions of growth that favour the defect most."]}, "run_times": {"this_property": ["Our DFT code, r²SCAN single point (20 atoms, 36 k-points): 11 s on 4 vCPUs (Intel Xeon 6975P-C).", "Our DFT code, HSE06 single point with band energies (20 atoms, 36 k-points, bands at 6 k-points): 3.5 min on 16 vCPUs (AMD EPYC).", "Our DFT code, r²SCAN single point with band energies (20 atoms, 60 k-points, bands at 4 k-points): 16 s on 4 vCPUs (AMD EPYC).", "Our DFT code, r²SCAN DFPT Γ-point phonons, permittivity and Born charges with their ground state (20 atoms, 48 k-points, further k-points of its own for the field's response): 3.9 min on 4 vCPUs (Intel Xeon 6975P-C).", "pydefect, finite-size charge corrections, 5 runs: 2 s each on 4 vCPUs (AMD EPYC), summing to 10 s.", "Its runs, timed or not, include those on the perfect crystal, and any on an element, but not those behind its hull of competing phases."]}}